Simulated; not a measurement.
{"fragment": "Al(CH3)2F", "formula": "AlC2H6F", "face": "Rh(100)", "about": "Part of a network of reactions for the thermal atomic layer deposition of Rh on itself. The slab was cut from the crystal at rev-vdW-DF2's lattice (a = 3.811 Å), and is 7.6 Å thick, with its lowest 60% of atoms held. In rev-vdW-DF2 its surface energy is 14% above that of the lowest face that was tried, (111). In rev-vdW-DF2's tests of this slab with Cl, CO and an adatom, a finer k-mesh than the energies' moved an energy of adsorption by up to 0.01 eV (0.6%), a wider cell (where the site was the same) by 0.007 eV (0.4%), and more held layers by 0.02 eV (1.1%), where the percentages are of those energies' mean size.", "method": "Plane-wave PAW DFT. rev-vdW-DF2 made the structures and vibrations, from starts that learned potentials proposed, and r²SCAN+rVV10, optB88-vdW and RPBE are single points on those structures. optB88-vdW is close kin to rev-vdW-DF2, so their agreement shows little, and RPBE has no dispersion, so it binds large fragments too weakly. A star marks what is adsorbed. Each fragment is alone in its cell on a clean face, where a film that grows is crowded and rough. Energies are electronic, with no zero-point energy unless they say so. The slab is Rh80, with its lowest 48 atoms held, in a cell of 1.16 nm² by 27.5 Å, with a dipole correction. Its k-mesh is 2×2 shifted for structures and 3×3 for energies, which are extrapolated from a Gaussian smearing of 0.2 eV. Each energy had a search for lower electronic states. rev-vdW-DF2's also tested for a magnet, and the other methods have spin only where it found one. Free molecules and solids were relaxed in rev-vdW-DF2 too, in cells and meshes of their own, and each method has one cutoff for them and the slab. Atoms count as bonded within 1.22 times the sum of their covalent radii plus 0.1 Å, and hollows of different stacking aren't told apart. Wavenumbers are with the slab held still, so by the reduced mass the stretch of a bond to one of its atoms is too low, by up to about half where that atom is much the lighter.", "search": "The learned potential PET-MAD relaxed 112 starts, which were made by docking it at random sites. It then tried 64 changes to the lowest. Another learned potential relaxed 144 more starts. DFT relaxed 3 of the proposed structures.", "known_errors": ["Against 9 binding energies of H, O and small molecules on Ru, Rh and Ir, derived from measurements, the mean absolute error was 0.33 eV (29% of the mean size) in rev-vdW-DF2, 0.49 (43%) in r²SCAN+rVV10, 0.33 (29%) in optB88-vdW and 0.29 (25%) in RPBE. In rev-vdW-DF2, all of them were too strong. RPBE's error is mostly that of NH₃ and two alkanes, which it binds too weakly or not at all. In rev-vdW-DF2, 7 differences between them of over 0.2 eV (0.61 on average) were 25% off, and 100% had the right sign. So rev-vdW-DF2 missed our pass mark (0.2 eV and 25%, with differences under 50% off and 85% right in sign). Trends between faces are barely tested. No measured case had a halogen, a precursor or a large ligand, or was on Mo or a compound.", "In all 26 whole reactions that were checked against tabulated enthalpies (of metal halides, carbonyls and RuO₄), all four methods put the way from the gaseous precursor to the film too far uphill, by a mean 1.6 to 1.9 eV a molecule (47% to 57% of the mean size). Their spread doesn't show this error, and how it's shared among the steps is unknown.", "A random 75 early fragments were searched again, about three times as hard and from another seed. In rev-vdW-DF2 that found a state over 0.1 eV lower (3% of a mean formation energy) in 6 of them, by at most 0.8 eV. The larger ones among them had had about 50 to 65 starts on PET-MAD, where later ones have 112."], "first_starts_that_became_something_else_on_PET-MAD": {"AlF* + 2 CH3*": 65, "Al(CH3)F* + CH3*": 43}, "outcome": "No minimum was found in which it stays whole. In rev-vdW-DF2 the lowest of its starts relaxed to Al(CH3)F* + CH3*.", "run_times": ["a search for a fragment's poses with the learned potential PET-MAD (90 atoms): 964 s on 16 vCPUs (Intel Xeon).", "relaxations with a learned potential, and not DFT (90 atoms): 14 s on one shared H100.", "rev-vdW-DF2 relaxation of a slab, 4 runs (80 to 90 atoms): 67 to 1,319 s each on 16 vCPUs (AMD EPYC, Intel Xeon).", "rev-vdW-DF2 single point on a slab, with a search for lower electronic states, 2 runs (80 atoms): 27 to 740 s each on 16 vCPUs (AMD EPYC).", "r²SCAN+rVV10 single point on a slab, with a search for lower electronic states (80 atoms): 194 s on 16 vCPUs (AMD EPYC).", "optB88-vdW single point on a slab, with a search for lower electronic states (80 atoms): 53 s on 16 vCPUs (AMD EPYC).", "RPBE single point on a slab, with a search for lower electronic states (80 atoms): 59 s on 16 vCPUs (AMD EPYC)."]}